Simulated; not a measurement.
{"formula": "Ag2VF6", "space_group": "P4_2/mnm", "property": "magnetic ground state among collinear orders", "method": {"name": "r²SCAN+U (U = 1 eV on V)", "program": "dft", "known_error": "On oxides and halides with a U in our tests, it told rightly whether a magnet has a net moment or is an antiferromagnet in 158 of 184, missed measured ordered moments by 0.3 μB on average, and gave an order to 10 of 11 that really have none. Its competing phases and elements may have used one too. Put on one zero, their energies agreed within 0.13 meV per atom in nine of ten, but about one magnetic run in fifty ended in another state."}, "notes": ["The moments are spins alone, and a site's is that within a sphere whose radius is about 0.4 of its atom's shortest bond.", "In our tests on five chlorides and bromides, the gap in r²SCAN with a U was up to 1.5 eV too narrow. We have tested no fluoride, whose gap may be several eV too narrow.", "A U can give moments to a compound with one d electron that really has none, as it does the metal SrVO₃, and VO₂, whose ions really pair."], "caution": "Some of these results are doubtful; see the notes after them.", "structure": {"cell": {"a": 5.137, "c": 10.299}, "sites": [["Ag", "4e", 0, 0, 0.3385], ["V", "2a", 0, 0, 0], ["F", "4f", 0.2487, 0.2487, 0], ["F", "8j", 0.3218, 0.3218, 0.3678]], "relaxed_in": "r²SCAN+U (U = 1 eV on V)", "starting_structure": "a calculated one from the Open Quantum Materials Database"}, "values": {"magnetic_order": "antiferromagnetic", "kind_of_order_is_decided_in_this_method": false, "net_moment_μB_per_formula_unit": 0.0, "site_moments_μB": {"V": [0.79, -0.79]}, "list_of_orders": [{"order": "the ground state's order (spins opposed in none of the V–V pairs at 5.14 Å and all at 6.30 Å)", "energy_meV_per_magnetic_atom": -0.2}, {"order": "spins opposed in none of the V–V pairs at 5.14 Å and half at 6.30 Å", "energy_meV_per_magnetic_atom": -0.1}, {"order": "parallel spins", "energy_meV_per_magnetic_atom": 0}, {"order": "spins opposed in half of the V–V pairs at 5.14 Å and half at 6.30 Å", "energy_meV_per_magnetic_atom": 0.1}, {"order": "spins opposed in all of the V–V pairs at 5.14 Å and half at 6.30 Å", "energy_meV_per_magnetic_atom": 0.2}]}, "ground_state": {"method": "r²SCAN+U", "program": "dft", "energy_above_hull_meV_per_atom": 8}, "notes_on_the_results": {"notes": ["By their coarse meshes of k-points, the list's energies can be several meV off.", "The lowest orders that were compared lie within 1 meV per magnetic atom of each other, so in this method the crystal would order only below about 10 K, if at all, unless other pairs of spins couple more strongly.", "The crystal lies 8 meV per atom above another structure of this formula, one from our own calculations in space group P-1.", "The magnetic order is undecided, since the lowest states are too close to rank with confidence. One of them has a net moment of 1.0 μB per formula unit, and the values are for another. Spins are parallel out to 5.14 Å, and opposed in all of the V–V pairs at 6.30 Å and in none at 7.26 Å. The spins form alternating (001) layers, 5.1 Å apart.", "This is the lowest state found from six collinear starts. The list's distances and energies, per V, are from rougher runs with fewer k-points, on the structure relaxed from parallel spins. With the full k-points, and relaxed only where that promised a gain, this state lies 0.2 meV per V below parallel spins. Relaxing this order promised next to no gain, so its structure is the one to which the parallel start relaxed. The gap depends on the order: in r²SCAN+U and on the same k-points, another state, with a net moment of 1.0 μB per formula unit, has a gap that is 0.08 eV narrower. The list leaves out the state without moments, which lies at +887.", "The electrons with a U may settle in several states, and this is the lowest that a search found in this cell."]}}